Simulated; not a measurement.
{"guest": "O", "face": "MnP-type RhSi(011)", "about": "O on the face and between the atoms under it. That bears on whether it gathers at the face of a growing film of RhSi, or is buried in it. The face was cut from the crystal with a = 5.57, b = 3.11, c = 6.39 Å, with Si outermost.", "coverage": "1 O atom in the cell, or 1.3 on each nm²", "method": "Plane-wave PAW DFT in VASP 6.6.1, with its usual datasets at 450 eV. rev-vdW-DF2 made the structures, from the proposals of the learned potential PET-MAD. RPBE, BEEF-vdW and r²SCAN+rVV10 are single points on those, with all lengths scaled to each one's own lattice. The face is an ideal one, in a small cell with no other defect, and energies are electronic unless they say otherwise. The slab is Rh32Si32, 9.8 Å thick with its lowest 20 atoms held, in a cell of 0.79 nm² by 23.6 Å. Its k-mesh is 3×3 for structures and 4×4 shifted for energies, which are extrapolated from a Gaussian smearing of 0.2 eV, and have a dipole correction. The slab's runs have no spin, and each state was tested for a magnet from one start in rev-vdW-DF2. Against rev-vdW-DF2's, lengths are +0.8% in RPBE, +0.5% in BEEF-vdW, -0.5% in r²SCAN+rVV10. A depth is measured from the surface that a ball of radius 4 Å traces as it rolls over the film's nuclei. An atom is on the face where that is negative, shallow down to 2.15 Å, and deep from there to 4.3 Å.", "search": "PET-MAD relaxed 224 starts of the atom, on the face and under it, and found 38 minima that leave the other atoms on their sites. DFT relaxed the lowest few of each zone. A zone's state is the lowest that ended there. Any structure in which whole planes of the film had slid was set aside, even if lower, since these values are for the unfaulted film. PET-MAD then tried 49 bands between near minima, and 48 pushes of the atom. A top is the highest saddle that DFT converged on the lowest route that was found between two states, and was followed down on both sides. A route may begin at any site on the face whose depth is less than −0.8 Å, since moves along the face are taken to be easier. A lower state or route may exist, and a hop this near the face needn't have the bulk's barrier. Last, as a test, each buried state with a film atom over 0.6 Å off its clean site was shaken at random, by about 0.08 Å an atom, and relaxed again. One such shake can miss an unstable state.", "known_errors": ["Our check against measurements, mostly quoted ones, had only lone atoms in pure metals, with no halogen and only two on a lattice site. It added the interstitials' zero-point energies. For the deepest H's energy against the enthalpy of solution in the bulk, in 14 cases (H), rev-vdW-DF2 was off by a mean 0.11 eV (24% of their mean size), and by 21% in the changes between them, which met our mark. The first figure is 42% in RPBE, 52% in BEEF-vdW and 23% in r²SCAN+rVV10. For the face's state against the deepest, beside the enthalpy of segregation, in 15 cases (C, S, Si and H), rev-vdW-DF2 was off by a mean 0.29 eV (23% of their mean size), and by 56% in the changes between them, which missed our mark. The first figure is 25% in RPBE, 25% in BEEF-vdW and 30% in r²SCAN+rVV10. Those on a lattice site were off by 0.70 eV (50%) and 0.75 eV (79%), against measurements that we had marked beforehand as weak.", "For the barriers against measured ones, most of which are of diffusion in the bulk and were set beside the inner hop's, in 15 cases (C, H, N and O), rev-vdW-DF2 was off by a mean 0.24 eV (18% of their mean size), and by 34% in the changes between them, which missed our mark. The first figure is 17% in RPBE, 19% in BEEF-vdW and 19% in r²SCAN+rVV10.", "In random samples, the differences between a case's states and tops moved by a mean 0.01 eV (1% of their mean size) and at most 0.10 eV, in 174 cases, with two more k-points each way in rev-vdW-DF2. Lone atoms' formation energies then moved by a mean 0.01 eV (1% of their mean size) and at most 0.14 eV, in 171 cases. The Bader charges' grid wasn't tested.", "Our DFT code, a second code with its own datasets, differed on the energies between states and tops by a mean 0.02 eV (1% of their mean size) and at most 0.14 eV, in 122 cases, and in r²SCAN+rVV10 by a mean 0.02 eV (1% of their mean size) and at most 0.15 eV, in 122 cases. It didn't repeat the formation energies.", "On lattice sites, a larger slab moved those differences in rev-vdW-DF2 by a mean 0.11 eV (13% of their mean size) and at most 0.53 eV, in 18 cases, and the formation energies by a mean 0.09 eV (5% of their mean size) and at most 0.59 eV, in 20 cases.", "Between the atoms, a larger slab moved those differences in rev-vdW-DF2 by a mean 0.08 eV (4% of their mean size) and at most 0.37 eV, in 9 cases, and the formation energies by a mean 0.05 eV (4% of their mean size) and at most 0.20 eV, in 9 cases.", "With three times the starts, on the same potential, 1 of 119 states and 1 of 15 tops were new or over 0.05 eV lower."], "states": {"on the face": {"formation_energy_eV": {"from": "H2O less H2, in the gas", "rev-vdW-DF2": 0.11, "RPBE": 0.42, "BEEF-vdW": 0.15, "r²SCAN+rVV10": 0.12, "range": "0.31 eV, 155% of their mean size", "signs": "agree"}, "in_rev-vdW-DF2": {"depth_Å": -1.54, "height_over_the_clean_face's_outermost_atoms_Å": 1.22, "nearest_neighbours_Å": {"Si": [1.61]}, "bader_charge_e": -1.25, "largest_move_of_a_film_atom_Å": 0.22, "strain_energy_of_the_film_without_its_guests_on_the_structures_mesh_eV": 0.26, "wavenumbers_cm-1": "168 273 741", "it_and_its_neighbours_Å": "O 0.00 0.00 1.22; Si 0.16 -1.25 0.21"}}, "shallow": {"formation_energy_eV": {"from": "H2O less H2, in the gas", "rev-vdW-DF2": 1.92, "RPBE": 2.4, "BEEF-vdW": 2.07, "r²SCAN+rVV10": 2.02, "range": "0.48 eV, 23% of their mean size", "signs": "agree"}, "energy_over_that_on_the_face_eV": {"rev-vdW-DF2": 1.81, "RPBE": 1.99, "BEEF-vdW": 1.92, "r²SCAN+rVV10": 1.89, "range": "0.18 eV, 9% of their mean size", "signs": "agree"}, "in_rev-vdW-DF2": {"depth_Å": 1.57, "height_over_the_clean_face's_outermost_atoms_Å": -2.11, "nearest_neighbours_Å": {"Si": [1.71, 1.72], "Rh": [2.04]}, "bader_charge_e": -1.51, "largest_move_of_a_film_atom_Å": 0.67, "strain_energy_of_the_film_without_its_guests_on_the_structures_mesh_eV": 2.04, "wavenumbers_cm-1": "232 618 642", "it_and_its_neighbours_Å": "O 0.00 0.00 -2.11; Si -1.71 -0.08 -2.11; Si 0.89 0.51 -0.73; Rh 0.86 -0.76 -3.80"}}, "deep": {"formation_energy_eV": {"from": "H2O less H2, in the gas", "rev-vdW-DF2": 2.07, "RPBE": 2.61, "BEEF-vdW": 2.3, "r²SCAN+rVV10": 2.22, "range": "0.54 eV, 23% of their mean size", "signs": "agree"}, "energy_over_that_on_the_face_eV": {"rev-vdW-DF2": 1.95, "RPBE": 2.19, "BEEF-vdW": 2.15, "r²SCAN+rVV10": 2.1, "range": "0.24 eV, 11% of their mean size", "signs": "agree"}, "in_rev-vdW-DF2": {"depth_Å": 2.46, "height_over_the_clean_face's_outermost_atoms_Å": -3.08, "nearest_neighbours_Å": {"Si": [1.69, 1.71]}, "bader_charge_e": -1.51, "largest_move_of_a_film_atom_Å": 0.57, "strain_energy_of_the_film_without_its_guests_on_the_structures_mesh_eV": 1.31, "wavenumbers_cm-1": "227 309 719", "it_and_its_neighbours_Å": "O 0.00 0.00 -3.08; Si -1.02 -1.01 -2.18; Si 0.81 0.89 -4.29"}}}, "barriers": {"rates": "By transition-state theory for one atom, at kT/h over the highest in free energy of the top and the two states, with no tunnelling or count of equivalent paths. Only that atom vibrates, harmonically and as in rev-vdW-DF2, with modes under 50 cm⁻¹ raised to that. At a top it has the two modes across its own motion.", "°C": [200, 300, 400], "from the face to the shallow state": {"route": "PET-MAD's route has 2 saddles, of which DFT tried the highest 2. DFT tried the tops of 3 routes.", "inward": {"barrier_eV": {"rev-vdW-DF2": 2.52, "RPBE": 2.79, "BEEF-vdW": 2.68, "r²SCAN+rVV10": 2.81, "range": "0.29 eV, 11% of their mean size"}, "rev-vdW-DF2_zero_point_change_to_the_top_eV": -0.01, "rev-vdW-DF2_prefactor_at_300_°C_per_s": "3.4e+12", "log10_rate_constant_per_s": {"rev-vdW-DF2": [-14.2, -9.5, -6.2], "RPBE": [-17.1, -12.0, -8.3], "BEEF-vdW": [-15.9, -10.9, -7.4], "r²SCAN+rVV10": [-17.3, -12.1, -8.4], "range": [3.1, 2.6, 2.2]}}, "outward": {"barrier_eV": {"rev-vdW-DF2": 0.71, "RPBE": 0.81, "BEEF-vdW": 0.76, "r²SCAN+rVV10": 0.92, "range": "0.21 eV, 26% of their mean size"}, "rev-vdW-DF2_zero_point_change_to_the_top_eV": -0.03, "rev-vdW-DF2_prefactor_at_300_°C_per_s": "6.7e+12", "log10_rate_constant_per_s": {"rev-vdW-DF2": [5.5, 6.8, 7.7], "RPBE": [4.5, 6.0, 7.0], "BEEF-vdW": [5.0, 6.4, 7.4], "r²SCAN+rVV10": [3.3, 5.0, 6.2], "range": [2.2, 1.8, 1.5]}}, "top_in_rev-vdW-DF2": {"depth_Å": 0.46, "height_over_the_clean_face's_outermost_atoms_Å": -1.07, "nearest_neighbours_Å": {"Si": [1.7, 1.8, 2.07], "Rh": [2.05]}, "bader_charge_e": -1.54, "largest_move_of_a_film_atom_Å": 0.54, "strain_energy_of_the_film_without_its_guests_on_the_structures_mesh_eV": 1.61, "wavenumbers_cm-1": "387 647", "it_and_its_neighbours_Å": "O 0.00 0.00 -1.07; Si 1.45 0.73 -1.59; Si -0.36 -1.09 0.31; Rh -1.47 1.23 -0.36; Si -1.52 -0.09 -2.46"}, "minima_on_its_two_sides_in_rev-vdW-DF2": {"outer": {"is": "on the face", "depth_Å": -1.55, "eV_against_the_top_on_the_structures_mesh": -2.52}, "inner": {"is": "shallow", "depth_Å": 0.76, "eV_against_the_top_on_the_structures_mesh": -0.22}}}, "from the shallow state to the deep state": {"route": "PET-MAD had no route, so DFT searched from the straight line between the two states.", "inward": {"barrier_eV": {"rev-vdW-DF2": 0.31, "RPBE": 0.36, "BEEF-vdW": 0.36, "r²SCAN+rVV10": 0.39, "range": "0.08 eV, 23% of their mean size"}, "rev-vdW-DF2_zero_point_change_to_the_top_eV": -0.03, "rev-vdW-DF2_prefactor_at_300_°C_per_s": "7.2e+12", "log10_rate_constant_per_s": {"rev-vdW-DF2": [9.9, 10.5, 10.8], "RPBE": [9.3, 10.0, 10.4], "BEEF-vdW": [9.4, 10.0, 10.5], "r²SCAN+rVV10": [9.1, 9.8, 10.2], "range": [0.8, 0.7, 0.6]}}, "outward": {"barrier_eV": {"rev-vdW-DF2": 0.16, "RPBE": 0.16, "BEEF-vdW": 0.12, "r²SCAN+rVV10": 0.18, "range": "0.06 eV, 39% of their mean size"}, "rev-vdW-DF2_zero_point_change_to_the_top_eV": -0.02, "rev-vdW-DF2_prefactor_at_300_°C_per_s": "5.0e+12", "log10_rate_constant_per_s": {"rev-vdW-DF2": [11.2, 11.5, 11.7], "RPBE": [11.2, 11.5, 11.7], "BEEF-vdW": [11.5, 11.8, 11.9], "r²SCAN+rVV10": [10.9, 11.3, 11.5], "range": [0.6, 0.5, 0.4]}}, "top_in_rev-vdW-DF2": {"depth_Å": 2.07, "height_over_the_clean_face's_outermost_atoms_Å": -2.79, "nearest_neighbours_Å": {"Si": [1.73, 1.81, 2.15], "Rh": [2.07]}, "bader_charge_e": -1.5, "largest_move_of_a_film_atom_Å": 0.64, "strain_energy_of_the_film_without_its_guests_on_the_structures_mesh_eV": 1.19, "wavenumbers_cm-1": "361 597", "it_and_its_neighbours_Å": "O 0.00 0.00 -2.79; Si -1.41 -0.78 -2.17; Si 0.36 1.05 -4.22; Rh 1.46 -1.26 -3.55; Si 1.51 0.11 -1.27"}, "minima_on_its_two_sides_in_rev-vdW-DF2": {"outer": {"is": "shallow", "depth_Å": 1.57, "eV_against_the_top_on_the_structures_mesh": -0.31}, "inner": {"is": "deep", "depth_Å": 2.47, "eV_against_the_top_on_the_structures_mesh": -0.15}}}}, "doubts": ["Some of these results are doubtful; see the notes after them."], "notes_on_the_results": {"doubts": ["The deep state has a whole plane of the film shifted sideways by 0.3 Å, so its energy may depend on the slab's size."]}, "run_times": ["rev-vdW-DF2 single points on a crystal at several volumes in VASP (8 atoms): 872 s on 16 vCPUs (AMD EPYC).", "RPBE single points on a crystal at several volumes in VASP (8 atoms): 295 s on 16 vCPUs (AMD EPYC).", "BEEF-vdW single points on a crystal at several volumes in VASP (8 atoms): 846 s on 16 vCPUs (AMD EPYC).", "r²SCAN+rVV10 single points on a crystal at several volumes in VASP (8 atoms): 819 s on 16 vCPUs (AMD EPYC).", "a search with the learned potential PET-MAD, 5 runs (64 to 65 atoms): 22 to 3,144 s each on 16 vCPUs (AMD EPYC, Intel Xeon).", "rev-vdW-DF2 relaxation of a slab in VASP, with the learned potential PET-MAD choosing the steps, 14 runs (64 to 65 atoms): 400 to 2,614 s each on 16 vCPUs (AMD EPYC, Intel Xeon).", "rev-vdW-DF2 single point on a slab in VASP, with Bader's charges by critic2, 6 runs (64 to 65 atoms): 515 to 907 s each on 16 vCPUs (AMD EPYC).", "RPBE, BEEF-vdW and r²SCAN+rVV10 single points on a slab in VASP, 6 runs (64 to 65 atoms): 1,929 to 4,227 s each on 16 vCPUs (AMD EPYC, Intel Xeon).", "rev-vdW-DF2 test for spin in VASP (64 atoms): 1,634 s on 16 vCPUs (AMD EPYC).", "rev-vdW-DF2 test for spin, force constants of a guest, and single point without it in VASP, 5 runs (65 atoms): 2,648 to 4,261 s each on 16 vCPUs (AMD EPYC, Intel Xeon).", "rev-vdW-DF2 search for a saddle in VASP, with the learned potential PET-MAD choosing the steps, 4 runs (65 atoms): 1,829 to 2,662 s each on 16 vCPUs (Intel Xeon).", "rev-vdW-DF2 relaxations from a saddle's two sides in VASP, with the learned potential PET-MAD choosing the steps (65 atoms): 3,544 s on 16 vCPUs (AMD EPYC).", "rev-vdW-DF2 band between two minima in VASP, with the learned potential PET-MAD choosing the steps (65 atoms): 3,541 s on 32 vCPUs (AMD EPYC).", "rev-vdW-DF2 relaxation of a molecule, and its single points in four functionals, in VASP, 2 runs (2 to 3 atoms): 132 to 209 s each on 16 vCPUs (AMD EPYC)."]}